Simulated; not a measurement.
{"formula": "FeZrF6", "space_group": "Immm", "property": "surface energy and band edges", "of": {"face": "(1 1 2)", "termination": "half a plane of F, with FeZrF2 at 1.42 Å beneath it as cut"}, "method": {"name": "r²SCAN+U (U = 2.5 eV on Fe) on a slab", "program": "dft"}, "notes": ["The cut leaves half of one plane on each side, and a face that ends in a whole plane can have very different values.", "The cut breaks 8.5 Fe–F (2.05 to 2.09 Å) bonds per nm², for the two new faces together.", "In the slab, the orbitals that have a U started from the crystal's own filling. The free atoms were slightly shaken. The outer ions' other fillings weren't searched, and one may lie lower.", "The slab is bare and stoichiometric. A learned potential (PET-OMat) chose its cut and starting positions, from which r²SCAN+U relaxed it.", "The remaining notes are on the crystal's structure and ground state.", "In our tests on five chlorides and bromides, the gap in r²SCAN with a U was up to 1.5 eV too narrow. We have tested no fluoride, whose gap may be several eV too narrow.", "r²SCAN+U can choose the wrong magnetic order, or give one to a crystal that really has none.", "With a U, an order of the d orbitals can distort a crystal far more than it really does."], "caution": "Some of these results are doubtful; see the notes after them.", "values": {"surface_energy_J_per_m2": null, "ionisation_energy_eV": null, "electron_affinity_eV": null}, "structure": {"cell": {"a": 5.681, "b": 5.828, "c": 8.191}, "sites": [["Fe", "2a", 0, 0, 0], ["Zr", "2c", 0.5, 0.5, 0], ["F", "4i", 0, 0, 0.255], ["F", "8n", 0.2492, 0.2553, 0]], "relaxed_in": "r²SCAN+U (U = 2.5 eV on Fe)", "starting_structure": "a calculated one from the Materials Project", "slab": {"atoms": 64, "thickness_A": 11.5, "surface_cell": {"a": 9.89, "b": 10.06, "gamma": 109.3}}}, "ground_state": {"method": "r²SCAN+U", "program": "dft", "energy_above_hull_meV_per_atom": 22, "magnetic_order": "antiferromagnetic"}, "notes_on_the_results": {"notes": ["The slab, or the cell that it's set against, may not have kept the crystal's state of spins and orbitals. More than 3.5 Å below the face, neighbouring atoms move 0.5 Å against each other as the slab relaxes, so it may no longer be a piece of this crystal. So its figures are unreliable, and none is given as a value.", "The remaining notes are on the crystal's structure and ground state.", "The crystal's relaxation began in space group Fm-3m with 8 atoms in the primitive cell, and didn't keep that symmetry."], "on_the_method": {"known_error": "None applies, since it gives no value."}}, "run_times": {"this_property": ["The learned potential PET-OMat, first guess at the structure, which DFT may not use (16 atoms): 11 s on 4 vCPUs (AMD EPYC).", "The learned potential PET-OMat, screening and relaxations of candidate slabs, 3 runs (at most 96 atoms): from 1.7 min (1 face) to 12 min (12 faces) on 16 vCPUs, summing to 16 min.", "r²SCAN+U relaxation in a fixed cell, 6 runs (spin-polarised): from 32 s (16 atoms, 48 k-points, 8 steps) to 9.5 min (48 atoms, 6 k-points, cell with vacuum, 15 steps) on 16 vCPUs, summing to 31 min.", "r²SCAN+U single point, 2 runs (16 atoms, 48 k-points, spin-polarised): 37 to 42 s each on 4 vCPUs (Intel Xeon).", "r²SCAN+U single point, 4 runs (spin-polarised): from 22 s (16 atoms, 54 k-points) to 99 s (64 atoms, 6 k-points, cell with vacuum) on 16 vCPUs, summing to 3.8 min.", "r²SCAN+U single point with band energies, 2 runs (16 atoms, bands at 1 k-point, spin-polarised): 20 s (30 k-points) and 20 s (24 k-points) on 4 vCPUs (Intel Xeon).", "HSE06 single point (16 atoms, 24 k-points, spin-polarised): 42 s on 16 vCPUs (Intel Xeon).", "Together these used 14 vCPU-hours.", "These runs were for 3 cuts of its faces together."]}}